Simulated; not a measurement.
{"formula": "Mg2HfNi9", "space_group": "R-3m", "property": "Bader charges", "method": {"name": "r²SCAN, with Bader's analysis of the density", "program": "our DFT code", "known_error": "In our tests on over 100 crystals, our DFT code's and VASP's mean charges of an element differed by 0.01 e in the median, and by about 0.3 e at most, in perchlorates, where our DFT code's match a calculation with all the electrons."}, "notes": ["Sites are numbered by element in the order of the structure's list, and are given only where an element's atoms differ by 0.05 e or more.", "A Bader charge is not an oxidation state: in a salt it's usually smaller, and in an alloy it also counts how the atoms share the space.", "Our own script averages the atoms' charges, and gives any maximum of the density on a bond between two like atoms of a non-metal or metalloid to those atoms.", "Electrons between the atoms, as in an electride, count as an atom's unless the density has a maximum there.", "The values leave out spin–orbit coupling."], "caution": "The crystal's structure or ground state is in some doubt; see the notes after the results.", "structure": {"cell": {"a": 4.722, "c": 23.373}, "sites": [["Mg", "6c", 0, 0, 0.1428], ["Hf", "3a", 0, 0, 0], ["Ni", "3b", 0, 0, 0.5], ["Ni", "6c", 0, 0, 0.334], ["Ni", "18h", 0.1655, 0.8345, 0.25]], "relaxed_in": "r²SCAN", "starting_structure": "a calculated one from the Alexandria database"}, "values": {"mean_charges_e": {"Mg": 1.6, "Hf": 1.79, "Ni": -0.55}, "charges_of_unlike_sites_e": {"Ni1": -0.79, "Ni2": -0.42, "Ni3": -0.56}, "mean_basin_volumes_Å3": {"Mg": 5.5, "Hf": 13.7, "Ni": 14.0}}, "ground_state": {"method": "r²SCAN", "program": "our DFT code", "energy_above_hull_meV_per_atom": 31, "magnetic_order": "ferromagnetic"}, "notes_on_the_results": {"notes": ["The remaining notes are on the crystal's structure and ground state.", "DFT often gives a metal weak moments that the real one lacks, so this one's may not be real."]}, "run_times": {"this_property": ["Our DFT code, r²SCAN single point with Bader charges (12 atoms, 784 k-points, spin-polarised): 44 s on 16 vCPUs (AMD EPYC)."]}}